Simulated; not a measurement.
{"formula": "CoTeBr", "space_group": "R3m", "property": "effective masses", "method": {"name": "r²SCAN+rVV10 without spin–orbit coupling or phonons, as the bare bands' conductivity masses, averaged over each edge's carriers at 300 K", "program": "The DFT code and BoltzTraP2 26.3.1"}, "notes": ["A carrier's mass is the harmonic mean over directions.", "The distance to the next band is the least at one k-point, among the states within 0.1 eV of the edge.", "Spin–orbit coupling on its heavy atoms can change the masses markedly.", "Coordinates of k are in the reciprocal axes of the conventional cell.", "The remaining notes are on the crystal's structure and ground state.", "With spin–orbit coupling a gap in r²SCAN+rVV10 is usually too narrow, so it needn't be nearer the real one than the gap without."], "caution": "Some of these results are doubtful; see the notes after them.", "structure": {"cell": {"a": 3.592, "c": 18.802}, "sites": [["Co", "3a", 0, 0, 0], ["Te", "3a", 0, 0, 0.2592], ["Br", "3a", 0, 0, 0.742]], "relaxed_in": "r²SCAN+rVV10", "starting_structure": "a calculated one from the Open Quantum Materials Database"}, "values": {"electron_mass_mₑ": 0.83, "electron_masses_by_direction_mₑ": {"in the ab plane": 0.72, "along c": 1.2}, "electron_density_of_states_mass_mₑ": 2.8, "effective_density_of_conduction_states_at_300_K_per_cm3": 1.2e+20, "conduction_bottom_at": "near k = (0.26, 0.26, 0)", "distance_to_the_next_conduction_band_eV": 0.71, "hole_mass_mₑ": 3.1, "hole_masses_by_direction_mₑ": {"in the ab plane": 2.3, "along c": 9.2}, "hole_density_of_states_mass_mₑ": 13, "effective_density_of_valence_states_at_300_K_per_cm3": 1.2e+21, "valence_top_at": "near k = (0.01, 0.11, 0.11)", "distance_to_the_next_valence_band_eV": 0.08}, "ground_state": {"method": "r²SCAN+rVV10", "program": "dft", "energy_above_hull_meV_per_atom": 114, "magnetic_order": "none"}, "notes_on_the_results": {"notes": ["The remaining notes are on the crystal's structure and ground state.", "Another structure of this formula, one from OQMD in space group C2/m, lies 11 meV per atom below the crystal.", "At its size, the gap in r²SCAN+rVV10 is typically 20 to 40% too narrow, by our tests, and can be under half the real one."], "on_the_method": {"known_error": "We have no test on bands as narrow as its holes', whose masses depend strongly on the functional, and whose real carriers often hop as small polarons."}}, "run_times": {"this_property": ["r²SCAN+rVV10 single point with band energies, 6 runs (3 atoms, 432 k-points): from 3 s (bands at 2 k-points) to 8 s (bands at 320 k-points) on 4 vCPUs (AMD EPYC), summing to 36 s.", "BoltzTraP2, band interpolation and Boltzmann transport (3 atoms, 4 bands, 605 irreducible k-points): 11 s on 4 vCPUs (Intel Xeon).", "Together these used 3.1 vCPU-minutes."]}}